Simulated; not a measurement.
{"formula": "BaAg2Sn2", "space_group": "P4/nmm", "property": "orbital make-up of the electronic states", "method": {"name": "r²SCAN, with Löwdin's projections of the states", "program": "our DFT code", "known_error": "In our tests on 61 crystals, our DFT code and VASP agreed within 0.05 eV on a centre and 1 point on a share nine times in ten, but another choice of orbitals often changes a share by 10 to 60% of itself, and typically moves a centre by 0.1 eV, or by 0.3 for an early metal's d and 0.7 for a metal's p."}, "notes": ["Our DFT code projects the states on free atoms' orbitals, made orthogonal by Löwdin's method, and our own script averages over energy, so counts and shares are approximate.", "A shell's centre is the mean energy of the middle 80% of its filled states, over all its element's atoms, and its marks are the means around their 10% and 90% points. Its count includes its share of the bonds, so a formally empty shell has one too.", "Energies are from the Fermi level, and states are counted down to −12 eV, or −17 for Ba 5p, Sn 5s and Sn 5p. A shell may have gaps between its marks, so its centre is a mean and needn't be a level. Weight in a distant band can pull a mark far out, and the centre too.", "Densities of states are of both spins, and are converged to about 5%, except beside narrow peaks and in dips. Those at the Fermi level are averaged over about 0.1 eV, so beside a steep edge they take in its tail.", "The rest of the states lies in shells that aren't named, such as most elements' outer s, or in no orbital, as between the atoms. Most metals' empty p shells aren't projected on, so their neighbours' counts and shares take in part of that weight.", "The empty d shell of Ba is projected on for the shares, and not for the counts.", "The d shell of Ba is wide enough to take in part of the neighbours' states, so its weight at the Fermi level can be too high.", "These states are calculated without spin–orbit coupling, which would split Ba 5p and Sn 5p."], "structure": {"origin_choice": 2, "cell": {"a": 4.823, "c": 11.547}, "sites": [["Ba", "2c", 0.25, 0.25, 0.2446], ["Ag", "2a", 0.75, 0.25, 0], ["Ag", "2c", 0.25, 0.25, 0.6339], ["Sn", "2b", 0.75, 0.25, 0.5], ["Sn", "2c", 0.25, 0.25, 0.8745]], "relaxed_in": "r²SCAN", "starting_structure": "a calculated one from the Open Quantum Materials Database"}, "values": {"filled_shells": {"Ba 5p": {"electrons_per_atom": 6.0, "centre_eV": -13.65, "lower_mark_eV": -13.7, "upper_mark_eV": -13.4}, "Ag 4d": {"electrons_per_atom": 9.8, "centre_eV": -4.98, "lower_mark_eV": -5.6, "upper_mark_eV": -4.2}, "Sn 5s": {"electrons_per_atom": 1.7, "centre_eV": -7.14, "lower_mark_eV": -8.8, "upper_mark_eV": -2.5}, "Sn 5p": {"electrons_per_atom": 3.3, "centre_eV": -2.22, "lower_mark_eV": -5.8, "upper_mark_eV": -0.4}}, "states_at_the_fermi_level_per_eV_per_atom": 0.46, "mean_states_per_eV_per_atom_in_ranges_from_the_fermi_level": {"−1.5 to 0 eV": 0.53, "−0.3 to 0 eV": 0.48, "0 to 0.3 eV": 0.43, "0 to 1.5 eV": 0.32}, "shares_at_the_fermi_level_percent": {"Sn 5p": 57, "Ba 5d": 22, "Ag 4d": 7, "Sn 5s": 5, "the rest": 9}, "states_at_the_fermi_level_per_eV_per_atom_of_its_element": {"Ba 5d": 0.51, "Ag 4d": 0.084, "Sn 5s": 0.059, "Sn 5p": 0.66}}, "ground_state": {"method": "r²SCAN", "program": "our DFT code", "energy_above_hull_meV_per_atom": 26, "magnetic_order": "none"}, "notes_on_the_results": {"notes": ["Within 1.5 eV of the Fermi level the density of states, per eV and atom and averaged over about 0.1 eV, is highest (0.65) at −0.85 eV. It stays above half of that from −2.68 to +0.68 eV, which reaches beyond those 1.5 eV. Within 1.5 eV of the Fermi level it is lowest (0.15) at the upper end of that range.", "The remaining notes are on the crystal's structure and ground state.", "The crystal lies 26 meV per atom above another structure of this formula, a measured one (COD 7209364) in space group I4/mmm."]}, "run_times": {"this_property": ["Our DFT code, r²SCAN single point with density of states, 2 runs (10 atoms, 192 k-points, 1,176-point k-mesh for the density of states): 15 to 35 s each on 16 vCPUs.", "Of these, the runs added for the analysis of the shells (methods run: r²SCAN) used 9.3 vCPU-minutes.", "Of these, the runs added for the analysis of the Fermi level (methods run: r²SCAN) used 4.0 vCPU-minutes.", "A calculation may also rest on runs that weren't added for it."]}}